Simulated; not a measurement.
{"formula": "Na2AcIrO6", "space_group": "P2_1/c", "property": "electric field gradients and quadrupole couplings", "method": {"name": "r²SCAN", "program": "dft", "known_error": "These runs use the DFT code's usual PAW data, as the ground state did."}, "notes": ["The gradients are for atoms at rest. Vzz is the tensor's principal value of largest size. A coupling is the size of eQVzz/h, for the isotope's tabulated quadrupole moment Q (Stone, IAEA, INDC(NDS)-0833, 2021). A site's number counts its element's sites in the structure's order.", "Spin–orbit coupling is left out, which can move the gradients at and beside Ir. In our tests it moved some heavy elements' by next to nothing, and Bi's in Bi₂Se₃ by over half.", "We haven't compared a gradient at Ac with measurement, so the known error doesn't cover it.", "The gradients are those of the magnetic state, whose order, uneven filling of the orbitals or slight distortion can give a site a gradient or an asymmetry that the structure's symmetry forbids. Where it makes a site's atoms differ, the largest is given. An NQR line leaves out the hyperfine field of that order, which would split it.", "The gradient at Ir depends on how its open d shell is filled, which spin–orbit coupling, left out here, can change. In our tests on four salts of Fe with nearly degenerate d orbitals, the splittings were mostly 1.6 to 3 times too large.", "The remaining notes are on the crystal's structure and ground state.", "The magnetic orders were compared without spin–orbit coupling, which is strong on Ir, and can change which is lowest.", "r²SCAN can choose the wrong magnetic order, or give one to a crystal that really has none."], "caution": "Some of these results are doubtful; see the notes after them.", "values": {"sites": {"Na": {"Vzz_1e21_V_per_m2": 0.86, "asymmetry": 0.94, "isotope": "23Na", "quadrupole_coupling_size_MHz": 2.15, "highest_NQR_line_MHz": 1.23}, "Ac": {"Vzz_1e21_V_per_m2": -34.8, "asymmetry": 0.69}, "Ir": {"Vzz_1e21_V_per_m2": 13.1, "asymmetry": 0.78, "Vzz_axis": "at 80° to its shortest bond (to O)", "isotope": "191Ir", "quadrupole_coupling_size_MHz": 258, "highest_NQR_line_MHz": 141}, "O1": {"Vzz_1e21_V_per_m2": -5.28, "asymmetry": 0.83, "isotope": "17O", "quadrupole_coupling_size_MHz": 3.27, "highest_NQR_line_MHz": 0.889}, "O2": {"Vzz_1e21_V_per_m2": 7.03, "asymmetry": 0.48, "isotope": "17O", "quadrupole_coupling_size_MHz": 4.35, "highest_NQR_line_MHz": 1.25}, "O3": {"Vzz_1e21_V_per_m2": 5.92, "asymmetry": 0.47, "isotope": "17O", "quadrupole_coupling_size_MHz": 3.67, "highest_NQR_line_MHz": 1.06}}}, "structure": {"cell": {"a": 5.641, "b": 6.024, "c": 9.907, "beta": 124.62}, "sites": [["Na", "4e", 0.2213, 0.0415, 0.7317], ["Ac", "2a", 0, 0, 0], ["Ir", "2d", 0.5, 0, 0.5], ["O", "4e", 0.1836, 0.1629, 0.4599], ["O", "4e", 0.2556, 0.7411, 0.4114], ["O", "4e", 0.4042, 0.0784, 0.2893]], "relaxed_in": "r²SCAN", "starting_structure": "a calculated one from the Alexandria database"}, "ground_state": {"method": "r²SCAN", "program": "dft", "energy_above_hull_meV_per_atom": 110, "magnetic_order": "antiferromagnetic"}, "notes_on_the_results": {"notes": ["By Löwdin's projections in the DFT code, Ir's d orbitals hold 6.42 electrons, and dxy + dx²−y² − (dxz + dyz)/2 − dz² is +0.11, with z along the axis of Vzz. These counts move charge from anions to cations, so they compare only between sites with like neighbours, and to about 0.03 electron. A positive imbalance makes Vzz more positive, but uneven p orbitals, which aren't counted, often outweigh it.", "The gradient at Ir is less sure than the known error says.", "Where the asymmetry is near 1, Vzz's sign and axis say little.", "The remaining notes are on the crystal's structure and ground state.", "Without a U, the gap in r²SCAN of a compound with moments on an open d shell can be several times too narrow.", "We don't give the band gap with spin–orbit coupling, which is in doubt."]}, "run_times": {"this_property": ["r²SCAN single point with electric field gradients (40 atoms, 210 k-points, spin-polarised): 4.0 min on 16 vCPUs (Intel Xeon).", "r²SCAN single point with electric field gradients on a coarser k-mesh as a check (40 atoms, 96 k-points, spin-polarised): 2.0 min on 16 vCPUs (Intel Xeon).", "r²SCAN single point (40 atoms, 72 k-points, spin-polarised): 71 s on 16 vCPUs (AMD EPYC).", "Together these used 1.9 vCPU-hours."]}}